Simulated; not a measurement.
{"formula": "CaZrS3", "space_group": "Pnma", "property": "point defect", "of": {"defect": "interstitial H"}, "method": {"name": "r²SCAN supercell at one k-point, searched from several starting structures in PBEsol, corrected for its size, and set against HSE06's band edges", "program": "VASP 6.6.1, with our DFT code for the band edges and the permittivity, and pydefect 0.10.1 for the correction", "known_error": "Hydrogen's levels were 0.07 eV from measured ones on average in eight semiconductors; formation energies were 0.5 eV off for Schottky and Frenkel pairs, nearly all in halides, and a like calculation of neutral oxygen vacancies was 0.8 eV off."}, "notes": ["Charges from +1 to −1 were calculated, in a supercell of 60 atoms whose images lie 9.6 Å apart. There, at one mean-value k-point, away from Γ, VASP relaxed twelve defect structures with PBEsol, and then, with r²SCAN, the best at each charge that the defect held. A relaxation stops, often at its first step in the second functional, once it is predicted to gain under 4 meV more in the first or 8 meV in the second, and that gain is counted. One that runs out of steps may have up to 50 meV left. The size correction (after Kumagai and Oba) uses a static permittivity of 45 to 46 by axis.", "The remaining notes are on the crystal's structure and ground state.", "The gap in r²SCAN is typically 20 to 30% too narrow, by our tests."], "caution": "Some of these results are doubtful; see the notes after them.", "values": {"host_band_gap_eV": 2.03, "stable_charges": [1, -1], "transition_levels": [{"charges": "+1/-1", "above_valence_band_eV": 1.92, "below_conduction_band_eV": 0.11}], "formation_energy_with_fermi_level_at_valence_band_top_eV": {"+1": -0.3, "-1": 3.54}, "formation_energy_with_fermi_level_in_mid_gap_eV": 0.71, "growth_for_these_energies": {"favours_the_defect": "most", "chemical_potentials_from_elements_at_0_K_eV": {"H": -0.71}, "in_equilibrium_with": ["H₂ gas at 1000 K and 1 bar"]}}, "structure": {"cell": {"a": 7.056, "b": 9.623, "c": 6.556}, "sites": [["Ca", "4c", 0.0921, 0.25, 0.4671], ["Zr", "4a", 0, 0, 0], ["S", "4c", 0.4648, 0.25, 0.6253], ["S", "8d", 0.1904, 0.5635, 0.683]], "relaxed_in": "r²SCAN", "starting_structure": "a calculated one from the Materials Project"}, "ground_state": {"method": "r²SCAN", "program": "our DFT code", "energy_above_hull_meV_per_atom": 29, "magnetic_order": "none"}, "notes_on_the_results": {"notes": ["Aligned by the mean electrostatic potential, HSE06's valence-band top lies 0.33 eV below r²SCAN's, and its conduction-band bottom 0.15 eV above r²SCAN's, whose gap is 1.55 eV with the supercell's settings. Unless it is said below, a deep level stays put while those edges move, so its depth changes by that edge's shift.", "The level (+1/−1) takes more than one electron at once (negative U), and there the charge 0 lies 0.10 eV higher by a hydrogen-like estimate.", "At a charge of +1, it has 1 S at 1.36 Å. At a charge of −1, it has 2 Zr at 2.12 Å, 1 Ca at 2.28 Å and 1 S at 2.39 Å.", "H₂ is taken as no richer than at 1000 K and 1 bar, and all else is at 0 K. Steam and hydrogen's other gaseous compounds are counted only as solids at 0 K, so in a crystal that hydrogen reduces easily the true formation energy is higher. With the Fermi level less than 0.30 eV above the valence-band top its energy is below zero, so it would form until it had pushed the Fermi level back.", "The level (+1/−1) lies so near the conduction-band bottom that the charge −1 may not be stable. Only its likeliest places were calculated, so a lower one may have been missed. Only the nearest neighbours are listed, so longer bonds may be left out."]}, "run_times": {"this_property": ["Our DFT code, r²SCAN single point (20 atoms, 24 k-points): 12 s on 4 vCPUs (AMD EPYC).", "Our DFT code, HSE06 single point with band energies (20 atoms, 24 k-points, bands at 5 k-points): 3.0 min on 16 vCPUs (AMD EPYC).", "Our DFT code, r²SCAN single point with band energies (20 atoms, 54 k-points, bands at 4 k-points): 20 s on 4 vCPUs (AMD EPYC).", "Our DFT code, r²SCAN DFPT Γ-point phonons, permittivity and Born charges with their ground state (20 atoms, 36 k-points, 210-point k-mesh for the density and further k-points of its own for the field's response): 2.6 min on 16 vCPUs (AMD EPYC).", "pydefect, finite-size charge corrections, 13 runs: 2 s each on 4 vCPUs (Intel Xeon), summing to 26 s.", "Its runs, timed or not, include those on the perfect crystal, and any on an element, but not those behind its hull of competing phases."]}}